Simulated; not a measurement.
{"formula": "Cu2P3O10", "space_group": "P2_1/m", "property": "magnetic moments under pressure", "method": {"name": "r²SCAN, from cells of slightly less and more volume with the shape and atoms relaxed, at 0 K", "program": "dft", "known_error": "In our tests of r²SCAN on three strongly magnetic metals, the net moment's fall with pressure was within 12% of the measured one in two of them, but three times too small in YFe₂, and in 29 crystals whose d ln m/d ln V was 1 or more, another meta-GGA found no magnetic order in half, and typically differed by a factor of two in the rest."}, "notes": ["The remaining notes are on the crystal's structure and ground state.", "Without a U, r²SCAN can turn an insulating oxide or halide with moments into a metal.", "r²SCAN can give a metal moments that are too large, or that the real one lacks, and can choose the wrong order."], "caution": "The crystal's structure or ground state is in some doubt; see the notes after the results.", "values": {"log_moment_slope_with_log_volume": 0.02, "hydrostatic_bulk_modulus_GPa": 85.7}, "structure": {"cell": {"a": 4.654, "b": 8.191, "c": 8.964, "beta": 100.68}, "sites": [["Cu", "4f", 0.0612, 0.0667, 0.3284], ["P", "2e", 0.3199, 0.25, 0.8162], ["P", "2e", 0.4825, 0.25, 0.1487], ["P", "2e", 0.598, 0.25, 0.5424], ["O", "2e", 0.2845, 0.25, 0.4461], ["O", "2e", 0.5292, 0.25, 0.9762], ["O", "2e", 0.5661, 0.25, 0.7142], ["O", "2e", 0.8039, 0.25, 0.2373], ["O", "4f", 0.1519, 0.0945, 0.7972], ["O", "4f", 0.2383, 0.5945, 0.4833], ["O", "4f", 0.3293, 0.094, 0.1769]], "relaxed_in": "r²SCAN", "starting_structure": "a calculated one from the Materials Project"}, "ground_state": {"method": "r²SCAN", "program": "dft", "energy_above_hull_meV_per_atom": 52, "magnetic_order": "ferromagnetic", "kind_of_order_is_decided_in_this_method": false}, "notes_on_the_results": {"notes": ["With 2% less and more volume (steps of 0.02 in ln V), and the shape and atoms relaxed, in the same magnetic order, the pressure changes by +1.95 and −1.48 GPa, which is a bulk modulus of 85.7 GPa. Each 1% of volume changes a by 0.52%, b by 0.21% and c by 0.40%, and the angles too.", "The integral of the spin density's size, which is 0.21 μB per atom, changes by −0.04% when squeezed and by +0.05% when stretched, so d ln m/d ln V is 0.02. The net moment doesn't change.", "The remaining notes are on the crystal's structure and ground state.", "The magnetic order is undecided, since the lowest states are too close to rank with confidence."]}, "run_times": {"this_property": ["r²SCAN relaxation in a fixed cell, 7 runs (30 atoms, 264 k-points, spin-polarised): from 66 s (4 steps) to 3.7 min (7 steps) on 16 vCPUs (AMD EPYC), summing to 16 min."]}}